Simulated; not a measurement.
{"formula": "SrCa(O2)2", "space_group": "C2", "property": "lattice thermal conductivity", "of": {"temperature_K": 300}, "method": {"name": "the phonons' Boltzmann equation with three-phonon, four-phonon and isotope scattering, and wave-like tunnelling between branches, on forces from r²SCAN", "program": "The DFT code, phono3py 4.13 and FourPhonon 1.3, with our own scripts for the force constants", "known_error": "In our test of r²SCAN near 300 K on 44 crystals that are bonded in three dimensions, it lay typically 13% above single crystals' measured values and 50% above polycrystals', and one in ten was off by a factor of 2."}, "notes": ["Sr and Ca are ordered here on sites with like surroundings, over which a real sample may mix them at random. The conductivity is the ordered model's. Scattering by disorder is left out, so the disordered alloy's may be several times lower, above all where it mixes unlike masses.", "The conductivity is a mean over directions, for the perfect lattice as it is at 0 K, whether or not that survives to this temperature.", "The force constants were fitted to the forces in 244 randomly displaced supercells, with Born charges found by perturbation theory with r²SCAN.", "The strongest bonds set the cubic forces' share, which says little of a loosely held atom.", "The carriers' medians are weighted by the heat that each mode carries, and that of the free path needn't be the product of the other two. These medians follow whichever modes still carry the heat, so more scattering can raise them.", "Branches are counted from the lowest at each wavevector.", "The phonons' mesh has 1,890 wavevectors, and a listed mode's share of the heat is that of all its equivalent wavevectors together. The modes nearest Γ also stand for the longer waves that the mesh misses, so their shares, and those of the lowest frequencies, depend on the mesh.", "Tunnelling between branches is in the conductivity, and is left out of the shares of the heat and of the medians.", "The grains' walls are taken to scatter every phonon. The values by axis within one grain have the bulk crystal's tunnelling.", "An element's sites are numbered in the order in which the structure lists them.", "Wavevectors q are in the reciprocal axes of the conventional cell.", "The remaining notes are on the crystal's structure and ground state.", "The gap in r²SCAN is typically 20 to 30% too narrow, by our tests."], "structure": {"cell": {"a": 7.008, "b": 3.729, "c": 7.229, "beta": 118.41}, "sites": [["Sr", "2a", 0, 0, 0], ["Ca", "2b", 0, 0.2978, 0.5], ["O", "4c", 0.2298, -0.0021, 0.8198], ["O", "4c", 0.2502, 0.7995, 0.6507]], "relaxed_in": "r²SCAN", "starting_structure": "a calculated one from the Open Quantum Materials Database"}, "values": {"conductivity_W_per_m_K": 5.5, "conductivity_by_axis_W_per_m_K": {"a": 5.9, "b": 5.5, "c": 5.0}, "principal_conductivities_W_per_m_K": [5.0, 5.5, 6.1], "isotopically_pure_conductivity_W_per_m_K": 5.6, "conductivity_in_100_nm_grains_W_per_m_K": 4.1, "conductivity_by_axis_within_one_100_nm_grain_W_per_m_K": {"a": 4.3, "b": 4.3, "c": 3.5}, "frequency_below_which_heat_is_carried_in_100_nm_grains_cm-1": {"50%": 92, "90%": 211}, "percent_of_heat_by_the_lowest_three_branches_in_100_nm_grains": 75, "lattice_thermal_diffusivity_mm2_per_s": 2.3, "isochoric_heat_capacity_MJ_per_m3_K": 2.45, "heat_carriers": {"median_free_path_nm": 20, "median_speed_km_per_s": 3.0, "median_lifetime_ps": 6.3, "percent_of_heat_capacity_that_carries_half_the_heat": 1.4}, "frequency_below_which_heat_is_carried_cm-1": {"50%": 75, "90%": 186}, "percent_of_heat_by_frequency_cm-1": {"0 to 50": 31, "50 to 100": 35, "100 to 150": 16, "150 to 200": 9, "200 to 250": 3, "250 to 300": 2, "over 300": 4}, "percent_of_heat_by_branch": {"1": 23, "2": 30, "3": 29, "4": 5, "5": 5, "6": 2, "7 to 18": 7}, "modes_that_carry_the_most_heat": [{"branch": 3, "at": "q = (1/9, 0, 0)", "equivalent_wavevectors": 2, "frequency_cm-1": 39, "speed_km_per_s": 6.4, "lifetime_ps": 42, "percent_of_heat": 2.9}, {"branch": 2, "at": "q = (1/9, 1/15, 0)", "equivalent_wavevectors": 4, "frequency_cm-1": 30, "speed_km_per_s": 3.5, "lifetime_ps": 59, "percent_of_heat": 2.2}, {"branch": 3, "at": "q = (0, 1/15, 0)", "equivalent_wavevectors": 2, "frequency_cm-1": 33, "speed_km_per_s": 5.5, "lifetime_ps": 36, "percent_of_heat": 1.9}, {"branch": 3, "at": "q = (0, 0, 1/7)", "equivalent_wavevectors": 2, "frequency_cm-1": 44, "speed_km_per_s": 5.8, "lifetime_ps": 29, "percent_of_heat": 1.9}, {"branch": 2, "at": "q = (0, 1/15, 1/7)", "equivalent_wavevectors": 4, "frequency_cm-1": 32, "speed_km_per_s": 3.4, "lifetime_ps": 48, "percent_of_heat": 1.8}, {"branch": 1, "at": "q = (1/9, 0, −1/7)", "equivalent_wavevectors": 2, "frequency_cm-1": 20, "speed_km_per_s": 3.1, "lifetime_ps": 84, "percent_of_heat": 1.6}, {"branch": 3, "at": "q = (1/9, 1/15, −1/7)", "equivalent_wavevectors": 4, "frequency_cm-1": 56, "speed_km_per_s": 5.9, "lifetime_ps": 13, "percent_of_heat": 1.5}, {"branch": 3, "at": "q = (0, 1/15, 1/7)", "equivalent_wavevectors": 4, "frequency_cm-1": 56, "speed_km_per_s": 5.6, "lifetime_ps": 12, "percent_of_heat": 1.1}], "heat_capacity_weighted_anharmonic_linewidth_percent_of_frequency": 2.0, "cubic_forces_at_classical_thermal_displacements_percent_of_harmonic": 24, "four_phonon_percent_of_heat_carrying_phonons_scattering": 12, "tunnelling_percent_of_conductivity": 4}, "ground_state": {"method": "r²SCAN", "program": "dft", "energy_above_hull_meV_per_atom": 18, "magnetic_order": "none"}, "notes_on_the_results": {"notes": ["The direction of the lowest principal value lies 2° from c.", "The conductivity would be 51% higher without four-phonon scattering, and 1% lower in the relaxation-time approximation. The rise without four-phonon scattering is more than those collisions' share suggests, partly since it rests on modes with little other scattering, which are sampled coarsely.", "Our own correction for the longest sound waves, which phono3py's mesh samples poorly, gives 10% of the conductivity.", "Tunnelling isn't calculated again for the mean values without four-phonon scattering, with one isotope of each element and in grains, but is held at 0.20 W/(m K).", "By the fitted force constants, the lowest optical mode at Γ is 132 cm⁻¹, moving the atoms mostly along a, with 46% of its kinetic energy on Ca, 33% on Sr and 21% on O (16% on O2); and the lowest mode of the waves that double the cell, at q = (0, 0, 1/2), is 71 cm⁻¹, moving the atoms mostly along a, with 62% of its kinetic energy on Sr, 27% on O (20% on O1) and 11% on Ca.", "A separate calculation of its harmonic spectrum, by frozen waves, found no imaginary mode at its own wavevectors."]}, "run_times": {"this_property": ["Drawing of randomly displaced supercells: 2 s on 4 vCPUs (AMD EPYC).", "r²SCAN single point, 246 runs: from 5 s (18 atoms, 2×2×2 k-mesh) to 24 s (30 atoms, 12 k-points) on 4 vCPUs, summing to 38 min.", "r²SCAN single point, 2 runs (30 atoms, 3×3×3 k-mesh): 8 to 9 s each on 16 vCPUs (AMD EPYC).", "r²SCAN DFPT permittivity and Born charges with their ground state (6 atoms, 120 k-points, further k-points of its own for the field's response): 9 s on 16 vCPUs (AMD EPYC).", "phono3py and FourPhonon, phonon Boltzmann transport with three-phonon scattering and randomly sampled four-phonon processes, after a fit of force constants to given forces (6 atoms, 1,890 three-phonon q-points): 6.4 min on 16 vCPUs (AMD EPYC).", "Together these used 4.3 vCPU-hours."]}}